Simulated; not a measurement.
{"formula": "Zr2Ni2In", "space_group": "Cmmm", "property": "relaxed structure and formation energy", "method": {"name": "r²SCAN", "program": "dft", "known_error": "On alloys and other crystals with few anions or none in our tests, it missed measured formation enthalpies by 0.05 eV per atom and volumes by 1.5% on average. Its competing phases and elements may have used any of our builds. Put on one zero, their energies agreed within 0.13 meV per atom in nine of ten, but about one magnetic run in fifty ended in another state."}, "notes": ["A learned potential took the relaxation's first steps, and DFT finished it. No distortion of lower symmetry was looked for, except any that an order of spins or orbitals brings, so the crystal may be unstable against one.", "The hull is built from a list of measured and predicted phases of these elements, in the same method. Most of those were relaxed by a learned potential and then loosely by DFT, which in a few left the potential's cell as it was.", "In our tests the cohesive energies of 22 transition metals missed by 0.4 eV per atom on average, and a compound carries its elements' errors in proportion.", "The states at the Fermi level are averaged over about 0.1 eV.", "The formation energy is relative to ω-Zr (lower in r²SCAN than its usual form), ferromagnetic fcc Ni and tetragonal In."], "values": {"formation_energy_eV_per_atom": -0.513, "energy_above_hull_meV_per_atom": 33, "cohesive_energy_eV_per_atom": 5.13, "band_gap_eV": 0.0, "states_at_fermi_level_per_eV_per_atom": 0.63, "unenhanced_sommerfeld_coefficient_mJ_per_K2_per_mol_of_atoms": 1.49, "density_g_per_cm3": 7.81, "volume_Å3_per_atom": 17.63, "magnetic_order": "none", "dimensions_of_bonding": 3, "is_polar": false, "nearest_neighbours_Å": {"Ni–Ni": 2.46, "Ni–In": 2.64, "Zr–Ni": 2.66}, "neighbours": {"Zr": "6 Ni (4 at 2.66 and 2 at 2.73 Å), 4 In at 3.23 Å and 2 Zr at 3.32 Å", "Ni": "2 Ni at 2.46 Å, 1 In at 2.64 Å and 6 Zr (4 at 2.66 and 2 at 2.73 Å)", "In": "2 Ni at 2.64 Å (180° apart), 8 Zr at 3.23 Å and 2 In at 3.32 Å [distorted cuboctahedron]"}, "lowest_mixture_of_other_formulas": [{"formula": "ZrNiIn", "space_group": "Pmma", "share_of_atoms": 0.6, "formation_energy_eV_per_atom": -0.497, "structure_is_from": "Alexandria"}, {"formula": "ZrNi", "space_group": "Cmcm", "share_of_atoms": 0.4, "formation_energy_eV_per_atom": -0.456, "structure_is_from": "the Materials Project"}], "energy_above_that_mixture_meV_per_atom": -33}, "structure": {"cell": {"a": 3.926, "b": 13.517, "c": 3.322}, "sites": [["Zr", "4i", 0, 0.1444, 0], ["Ni", "4j", 0, 0.305, 0.5], ["In", "2c", 0.5, 0, 0.5]], "relaxed_in": "r²SCAN", "before_relaxation": {"source": "a calculated one from the Alexandria database", "space_group": "Cmmm", "cell": {"a": 3.968, "b": 13.573, "c": 3.345}, "sites": [["Zr", "4i", 0, 0.1433, 0], ["Ni", "4j", 0, 0.3044, 0.5], ["In", "2c", 0.5, 0, 0.5]]}}, "notes_on_the_results": {"notes": ["The crystal lies 33 meV per atom above another structure of this formula, one from the Materials Project in space group P4/mbm. That structure has a formation energy of −0.546 eV per atom and 17.1 Å³ per atom, and is listed with 10 atoms in its primitive cell. On its own mesh of k-points, that structure's gap is zero in r²SCAN. The Materials Project or the COD lists a sample in that space group.", "No lower state came from starting with parallel or opposed spins."]}, "run_times": {"relaxation_and_ground_state": ["The learned potential PET-OMat, first guess at the structure, which DFT may not use (5 atoms): 9 s on 4 vCPUs (Intel Xeon).", "r²SCAN single point, 10 runs: from 4 s (5 atoms, 384 k-points, light settings) to 23 s (10 atoms, 192 k-points, spin-polarised, light settings) on 4 vCPUs, summing to 2.2 min.", "r²SCAN single point (10 atoms, 192 k-points, spin-polarised, light settings): 14 s on 16 vCPUs (Intel Xeon).", "r²SCAN relaxation (5 atoms, 432 k-points, 6 steps): 10 s on 4 vCPUs (AMD EPYC).", "r²SCAN single point with band energies (5 atoms, 480 k-points, bands at 418 k-points): 23 s on 4 vCPUs (Intel Xeon).", "Together these used 15 vCPU-minutes."]}}